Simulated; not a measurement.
{"formula": "CoV3O8", "space_group": "Iba2", "property": "band gap", "method": {"name": "HSE06, without phonons or spin–orbit coupling", "program": "dft", "known_error": "In our tests on 44 magnetic insulators of 3d metals, HSE06 missed the measured gap, mostly an edge of absorption, by 0.7 eV on average, and was usually too wide."}, "notes": ["Excitations within a partly filled d shell can absorb light far below this gap.", "Coordinates of k are in the reciprocal axes of the conventional cell.", "The remaining notes are on the crystal's structure and ground state.", "r²SCAN+U can choose the wrong magnetic order, or give one to a crystal that really has none."], "caution": "The crystal's structure or ground state is in some doubt; see the notes after the results.", "structure": {"cell": {"a": 9.84, "b": 14.275, "c": 8.431}, "sites": [["Co", "8c", 0.1732, 0.1568, 0], ["V", "8c", 0.0562, 0.2978, 0.3081], ["V", "8c", 0.1594, 0.1505, 0.6186], ["V", "8c", 0.1679, 0.477, 0.8133], ["O", "8c", 0.0113, 0.1112, 0.5629], ["O", "8c", 0.0177, 0.4201, 0.3166], ["O", "8c", 0.0868, 0.2321, 0.7993], ["O", "8c", 0.146, 0.2635, 0.4711], ["O", "8c", 0.1508, 0.2729, 0.1464], ["O", "8c", 0.2209, 0.4174, 0.6606], ["O", "8c", 0.2245, 0.0807, 0.8019], ["O", "8c", 0.2256, 0.4237, 0.9758]], "relaxed_in": "r²SCAN+U (U = 2.3 eV on Co and 1 eV on V)", "starting_structure": "a calculated one from the Materials Project"}, "values": {"band_gap_eV": 2.98, "gap_type": "indirect, but nearly direct", "valence_top_at": "zone-boundary point k = (0, 1, 0)", "conduction_bottom_at": "Γ", "least_direct_gap_eV": 3.0, "least_direct_gap_at": "Γ", "sizes_of_the_largest_moments_within_atomic_spheres_μB": {"Co": 2.58, "V": 0.73}}, "measured": ["Measured on CoV3O8 (alpha, orthorhombic Ibam): ordered moment 3.53 μB (for Co, 5 K, single crystal neutron diffraction)."], "ground_state": {"method": "r²SCAN+U", "program": "dft", "energy_above_hull_meV_per_atom": 0, "band_gap_eV": 1.67, "magnetic_order": "antiferromagnetic", "kind_of_order_is_decided_in_this_method": false}, "notes_on_the_results": {"notes": ["The remaining notes are on the crystal's structure and ground state.", "The magnetic order is undecided, since the lowest states are too close to rank with confidence.", "The gap depends on the order: in r²SCAN+U and on the same k-points, another state, with a net moment of 4.0 μB per formula unit, has a gap that is 0.11 eV narrower."]}, "run_times": {"this_property": ["HSE06 single point with band energies (48 atoms, 16 k-points, bands at 2 k-points, spin-polarised): 5.3 min on 32 vCPUs (Intel Xeon)."]}}